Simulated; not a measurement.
{"formula": "Ag2PdO2", "space_group": "Immm", "property": "relaxed structure and ground state", "method": {"name": "PBEsol", "program": "dft", "in_general": "The crystal is relaxed with density functional theory in a plane-wave PAW code, using PBEsol, a GGA functional, with spin. DFT starts from a learned potential's guess (PET-MAD or PET-OMat) where that lies near the starting structure, and from the starting structure too where the guess goes far. A few collinear magnetic orders are tried wherever a moment survives, and the relaxation keeps the starting symmetry unless such an order lowers it. All this is at 0 K, for perfectly ordered crystals, without zero-point energy, spin–orbit coupling, a Hubbard U or long-range dispersion forces."}, "structure": {"cell": {"a": 2.978, "b": 4.498, "c": 9.926}, "sites": [["Ag", "4i", 0, 0, 0.3602], ["Pd", "2a", 0, 0, 0], ["O", "4j", 0.5, 0, 0.1398]], "relaxed_in": "PBEsol", "starting_structure": "a measured one from the Crystallography Open Database", "before_relaxation": {"space_group": "Immm", "cell": {"a": 3.008, "b": 4.555, "c": 9.898}, "sites": [["Ag", "4i", 0, 0, 0.3576], ["Pd", "2a", 0, 0, 0], ["O", "4j", 0.5, 0, 0.1373]]}}, "values": {"volume_Å3_per_atom": 13.3, "density_g_per_cm3": 8.85, "formation_energy_eV_per_atom": -0.206, "band_gap_eV": 0.0, "magnetic_order": "none"}, "measured": ["Measured at an unlisted temperature: a = 3.008 Å, b = 4.555 Å and c = 9.898 Å (Schreyer and Jansen, Solid State Sciences, 2001; COD 1509691). The relaxed volume is 2.0% smaller. In the measured cell, the relaxed fractional coordinates put every atom within 0.03 Å of its measured place."], "notes_on_the_results": {"notes": ["Relaxed Ag₂PdO₂: space group Immm, 5 atoms in the primitive cell, 13.30 Å³ per atom, 8.85 g/cm³", "Neighbours: Ag has 4 O (2 at 2.25 and 2 at 2.65 Å, the nearest two 180° apart), 3 Ag (1 at 2.78 and 2 at 2.98 Å) and 4 Pd at 3.03 Å. Pd has 4 O at 2.04 Å, 2 Pd at 2.98 Å and 8 Ag at 3.03 Å. O has 2 Pd at 2.04 Å (94° apart) and 4 Ag (2 at 2.25 and 2 at 2.65 Å).", "The strongest bonds, judged by their lengths, form a three-dimensional network, which would be layers without the Ag–O bonds of 2.65 Å or more.", "Formation energy: −0.206 eV per atom, from fcc Ag (space group Fm-3m), fcc Pd (space group Fm-3m) and O₂ molecules.", "Magnetism: no moments. No lower state came from starting with parallel spins.", "Band gap (PBEsol): none, as the valence and conduction bands overlap, by at least 0.08 eV. The density of states at the Fermi level, averaged over about 0.1 eV, is 0.05 per eV per atom."]}, "run_times": {"this_calculation": ["PBEsol single point, 4 runs (5 atoms): from 2 s (480 k-points, light settings) to 9 s (480 k-points, spin-polarised, light settings) on 4 vCPUs (AMD EPYC), summing to 19 s.", "PBEsol relaxation, 2 runs (5 atoms): 31 s (512 k-points, 10 steps) and 38 s (1,296 k-points, 7 steps) on 4 vCPUs (AMD EPYC).", "PBEsol single point with band energies, 2 runs (5 atoms, 648 k-points): 3 s (bands at 12 k-points) and 9 s (bands at 485 k-points) on 4 vCPUs (AMD EPYC).", "PBEsol single point with band energies (5 atoms, 648 k-points, bands at 1,737 k-points): 13 s on 16 vCPUs (Intel Xeon).", "Together these used 10 vCPU-minutes."]}}